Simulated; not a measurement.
{"molecule": "RhF2Cl", "what": "How chlorodifluororhodium ionises, takes up an electron and breaks into ions, in the gas", "formula": "ClF2Rh", "about": "Each species is calculated as one molecule in vacuum, in its lowest form found. Molecules are chosen to fill series, and some have never been made.", "series": ["The ions of MF2Cl, in the gas", "The ions of RhClX2, in the gas", "The ions of RhF2X, in the gas", "The ions of RhFₙCl, in the gas", "The ions of RhF₃₋ₙClₙ, in the gas", "Ions by the loss of F from MF2Cl, in the gas", "Ions by the loss of X from RhClX2, in the gas", "Ions by the loss of F from RhF2X, in the gas", "Ions by the loss of F from RhF₃₋ₙClₙ, in the gas", "Ions by the loss of Cl from MF2Cl, in the gas", "Ions by the loss of Cl from RhClX2, in the gas", "Ions by the loss of X from RhF2X, in the gas", "Ions by the loss of Cl from RhFₙCl, in the gas", "Ions by the loss of Cl from RhF₃₋ₙClₙ, in the gas"], "method": {"program": "PySCF 2.15.1, with density fitting. Our own code converges most of its orbitals, by direct minimisation, moves the atoms, and does some of its sums in a faster order.", "structures": "Relaxed in ωB97X-D3(BJ) and def2-TZVP (def2-SVP on C and H past 12 atoms), with core potentials beyond Kr, and with diffuse s and p functions for an anion. Differences of its forces gave the harmonic vibrations. Hirshfeld's charges and spins rest on spherical, spin-restricted Hartree–Fock atoms in their ground configurations, with fractional fillings.", "search": "A neutral's shapes, conformers and spins were searched with the learned potential OrbMol-v2, and then with DFT. Each ion was relaxed in its likely spins, first in def2-SVP, from the neutral's structure, from forms that the potential proposed and, with up to 8 atoms, from stretched and bent ones. It's the lowest form that any start reached, even if its bonds changed. Other isomers weren't searched for, and may lie lower.", "energies": "Differences of single points on those structures, with all electrons and scalar relativity (X2C), in x2c-TZVPPall with diffuse s, p and d functions (on H, x2c-TZVPall with a diffuse s). Each electronic state is the lowest found in ωB97X-D3(BJ), and the other methods start from it. Open shells are unrestricted, and so is a singlet where that was found to lower it. The main method is ωB97M-V, whose VV10 term is added after convergence, and B2GP-PLYP is a double hybrid. Each species has the spin that is lowest in ωB97M-V, unless all three other functionals put another lower. PBE0, and r²SCAN more so, tend to spread a hole or an extra electron too widely, which makes such ions too stable. An anion counts only if it holds its electron, in ωB97M-V and at its own structure, since the energy of one that doesn't depends on the basis.", "CCSD(T)": "On BHandHLYP's determinant of the same state, in x2c-QZVPPall with diffuse s to f functions (on H, x2c-TZVPPall with diffuse s and p). The empty orbitals are cut to the natural ones with fillings over about 10⁻⁴, and MP2 adds the rest. The valence is correlated, with the outer core of groups 1 to 12 and the filled d shell of groups 13 and 14. It isn't extrapolated to a complete basis.", "shared_terms": "Every method's value includes the same spin–orbit shift, from two-component X2C with Boettger's screening, in a split-valence basis, with 30% exact and 70% non-collinear Slater exchange, whose spin part is scaled where a transition metal's spin would otherwise change. In tests that scaling itself lowered a state by up to 0.14 eV (2% of an ionisation energy), and which states had it isn't recorded. The shift can also miss much of a degenerate level's lowering, which matters most in small radicals of heavy metals. Adiabatic values and thresholds are for 0 K, with the same unscaled zero-point energies. Vertical ones have none. An affinity is positive where the anion lies below the neutral.", "neutrals_whose_search_was_refined_in_PBE0-D3(BJ)_in_dft": ["RhF2"]}, "checks_against_measurements": ["On 24 measured vertical ionisation energies of transition metals' compounds (d⁰ and d¹⁰ halides and oxides, metallocenes and two carbonyls), ωB97M-V is off by a mean of 0.22 eV (2.3%), which passes the limit of 5% that was set beforehand, as do its trends. It had no case like this one, so this counts as unchecked.", "On 23 measured adiabatic ionisation energies of transition metals' compounds (small oxides, carbonyls, Cp compounds and three monofluorides), ωB97M-V is off by a mean of 0.22 eV (2.9%), which passes the limit of 5% that was set beforehand, as do its trends. It had no case like this one, so this counts as unchecked.", "On 36 measured adiabatic electron affinities of transition metals' compounds (mostly oxides and carbonyls, with only two halides), ωB97M-V is off by a mean of 0.20 eV (9.8%), which passes the limit of 12% that was set beforehand, as do its trends. It had no case like this one, so this counts as unchecked.", "On 14 measured vertical detachment energies (two thirds of them of metal halides' closed-shell anions), ωB97M-V is off by a mean of 0.13 eV (2.7%), but that is too few to judge. It gave no value for 1 more. Its mean signed error is -2.0%, and its largest is 0.22 eV. Its differences between related molecules are 17% off, and 5 of the 5 that are clearly not zero have the right sign. The other methods' mean errors are PBE0-D3(BJ) 11.1% on 14, r²SCAN-D4 15.0% on 14, B2GP-PLYP-D3(BJ) 5.4% on 14, CCSD(T) 1.2% on 14.", "On 16 measured thresholds of dissociative ionisation (of halomethanes, three hydrides and three carbonyls), ωB97M-V is off by a mean of 0.25 eV (2.1%), which passes the limit of 3% that was set beforehand, as do its trends. It had no case like this one, so this counts as unchecked.", "Vertical affinities and the other thresholds have no check of their own."], "check_of_the_search": "120 of these molecules, of up to 25 atoms, were drawn at random and calculated again from other starts, with twice the search. Of 63 main-group ones, 59 kept their ionisation energies and adiabatic affinity within 0.05 eV (about 0.5% of an ionisation energy), and in 1 a value changed by over 0.2 eV or only one search found the ion. Of 57 with a transition metal, 54 kept their ionisation energies and adiabatic affinity within 0.05 eV (about 0.5% of an ionisation energy), and in none a value changed by over 0.2 eV or only one search found the ion.", "check_in_a_second_code": "Psi4 1.11 repeated ωB97M-V's single points for 56 small molecules drawn at random, from its own first guess and with no search for the electronic state. Of 99 adiabatic ionisation energies and affinities, 88 agree within 0.02 eV (about 0.2% of an ionisation energy, or 1% of an affinity), and 9 differ by over 0.1 eV. In 8 of those Psi4's total energies are the higher, as they would be if it stopped in a higher state. The median difference is 0.3 meV. ", "doubts": ["Some of these results are doubtful; see the notes after them."], "ionisation": {"vertical_ionisation_energy": {"eV": {"ωB97M-V": 11.12, "PBE0-D3(BJ)": 10.89, "r²SCAN-D4": 10.5, "B2GP-PLYP-D3(BJ)": 11.18, "CCSD(T)": 11.02}, "agreement": "They agree on its sign, and span 0.68 eV (6% of ωB97M-V's).", "of_which_eV": {"spin–orbit": 0.02}}, "adiabatic_ionisation_energy": {"eV": {"ωB97M-V": 11.06, "PBE0-D3(BJ)": 10.82, "r²SCAN-D4": 10.48, "B2GP-PLYP-D3(BJ)": 11.04, "CCSD(T)": 10.95}, "agreement": "They agree on its sign, and span 0.58 eV (5% of ωB97M-V's).", "of_which_eV": {"zero-point": 0.01, "spin–orbit": 0.02}}, "the_ion's_relaxation_from_the_neutral's_structure_in_ωB97M-V_eV": -0.08, "the_orbital_that_is_emptied_in_ωB97M-V": {"percent_on": {"Cl 3p": 62, "Rh 4d": 37}, "rms_radius_Å": 1.5, "without_that_electron_it_is_a": "quartet"}}, "attachment": {"vertical_electron_affinity": {"eV": {"ωB97M-V": 3.43, "PBE0-D3(BJ)": 3.15, "r²SCAN-D4": 2.86, "B2GP-PLYP-D3(BJ)": 3.25, "CCSD(T)": 3.31}, "agreement": "They agree on its sign, and span 0.57 eV (17% of ωB97M-V's).", "of_which_eV": {"spin–orbit": 0.07}}, "adiabatic_electron_affinity": {"eV": {"ωB97M-V": 3.85, "PBE0-D3(BJ)": 3.51, "r²SCAN-D4": 3.26, "B2GP-PLYP-D3(BJ)": 3.61, "CCSD(T)": 3.69}, "agreement": "They agree on its sign, and span 0.59 eV (15% of ωB97M-V's).", "of_which_eV": {"zero-point": 0.02, "spin–orbit": 0.05}}, "anion's_vertical_detachment_energy": {"eV": {"ωB97M-V": 4.14, "PBE0-D3(BJ)": 3.84, "r²SCAN-D4": 3.51, "B2GP-PLYP-D3(BJ)": 4.03, "CCSD(T)": 4.01}, "agreement": "They agree on its sign, and span 0.63 eV (15% of ωB97M-V's).", "of_which_eV": {"spin–orbit": 0.01}}, "the_ion's_relaxation_from_the_neutral's_structure_in_ωB97M-V_eV": -0.42, "the_extra_electron's_orbital_in_the_relaxed_anion_in_ωB97M-V": {"percent_on": {"Rh 4d": 74, "F 2p": 14, "Cl 3p": 10}, "rms_radius_Å": 1.4, "without_that_electron_it_is_a": "triplet"}}, "breaking": {"a_threshold_is": "The least energy that an electron has to bring, for two parts at rest in their lowest forms. An ion can appear later than that, since no barrier or rate of breaking is calculated, and attachment happens only at the molecule's resonances, which aren't calculated either. A negative threshold means that the step gives out energy. To break a bond into neutrals or an ion pair, an electron usually has to excite the molecule first, which can take several eV more than the energy given. Only the breaks that are listed were calculated, and another, such as one within a ligand or the loss of H2 or HX, may need less.", "breaks": [{"parts": [{"species": "RhFCl", "name": "chlorofluororhodium", "spins": {"RhFCl": "quartet", "RhFCl⁺": "triplet", "RhFCl⁻": "triplet"}, "in_ωB97M-V_eV": {"adiabatic ionisation energy": 10.59, "adiabatic electron affinity": 2.94}}, {"species": "F", "name": "fluorine atom", "spins": {"F": "doublet", "F⁺": "triplet", "F⁻": "singlet"}, "in_ωB97M-V_eV": {"adiabatic ionisation energy": 17.43, "adiabatic electron affinity": 3.34}}], "thresholds": [{"bond dissociation energy at 0 K": "RhF2Cl → RhFCl + F", "eV": {"ωB97M-V": 2.74, "PBE0-D3(BJ)": 2.87, "r²SCAN-D4": 3.41, "B2GP-PLYP-D3(BJ)": 2.88, "CCSD(T)": 2.9}, "agreement": "They agree on its sign, and span 0.67 eV (24% of ωB97M-V's).", "of_which_eV": {"zero-point": -0.06, "spin–orbit": 0.01}}, {"dissociative ionisation": "e⁻ + RhF2Cl → RhFCl⁺ + F + 2 e⁻", "eV": {"ωB97M-V": 13.33, "PBE0-D3(BJ)": 13.31, "r²SCAN-D4": 13.64, "B2GP-PLYP-D3(BJ)": 13.32, "CCSD(T)": 13.45}, "agreement": "They agree on its sign, and span 0.33 eV (2% of ωB97M-V's).", "of_which_eV": {"zero-point": -0.05, "spin–orbit": -0.02}, "dissociation_energy_of_RhF2Cl⁺_into_these_in_ωB97M-V_eV": 2.28}, {"dissociative ionisation": "e⁻ + RhF2Cl → RhFCl + F⁺ + 2 e⁻", "eV": {"ωB97M-V": 20.17, "PBE0-D3(BJ)": 20.3, "r²SCAN-D4": 20.94, "B2GP-PLYP-D3(BJ)": 20.25, "CCSD(T)": 20.22}, "agreement": "They agree on its sign, and span 0.77 eV (4% of ωB97M-V's).", "of_which_eV": {"zero-point": -0.06, "spin–orbit": 0.02}, "dissociation_energy_of_RhF2Cl⁺_into_these_in_ωB97M-V_eV": 9.12}, {"dissociative attachment": "e⁻ + RhF2Cl → RhFCl⁻ + F", "eV": {"ωB97M-V": -0.2, "PBE0-D3(BJ)": 0.07, "r²SCAN-D4": 0.51, "B2GP-PLYP-D3(BJ)": -0.13, "CCSD(T)": -0.11}, "agreement": "They disagree on its sign, and span 0.71 eV (355% of ωB97M-V's).", "of_which_eV": {"zero-point": -0.08, "spin–orbit": -0.02}, "dissociation_energy_of_RhF2Cl⁻_into_these_in_ωB97M-V_eV": 3.65}, {"dissociative attachment": "e⁻ + RhF2Cl → RhFCl + F⁻", "eV": {"ωB97M-V": -0.59, "PBE0-D3(BJ)": -0.35, "r²SCAN-D4": 0.13, "B2GP-PLYP-D3(BJ)": -0.47, "CCSD(T)": -0.45}, "agreement": "They disagree on its sign, and span 0.72 eV (122% of ωB97M-V's).", "of_which_eV": {"zero-point": -0.06, "spin–orbit": 0.02}, "dissociation_energy_of_RhF2Cl⁻_into_these_in_ωB97M-V_eV": 3.26}, {"ion pair": "e⁻ + RhF2Cl → RhFCl⁺ + F⁻ + e⁻", "eV": {"ωB97M-V": 10.0, "PBE0-D3(BJ)": 10.09, "r²SCAN-D4": 10.35, "B2GP-PLYP-D3(BJ)": 9.96, "CCSD(T)": 10.1}, "agreement": "They agree on its sign, and span 0.39 eV (4% of ωB97M-V's).", "of_which_eV": {"zero-point": -0.05, "spin–orbit": -0.01}}]}, {"parts": [{"species": "RhF2", "name": "rhodium difluoride", "spins": {"RhF2": "quartet", "RhF2⁺": "triplet", "RhF2⁻": "triplet"}, "in_ωB97M-V_eV": {"adiabatic ionisation energy": 10.78, "adiabatic electron affinity": 2.51}}, {"species": "Cl", "name": "chlorine atom", "spins": {"Cl": "doublet", "Cl⁺": "triplet", "Cl⁻": "singlet"}, "in_ωB97M-V_eV": {"adiabatic ionisation energy": 12.99, "adiabatic electron affinity": 3.59}}], "thresholds": [{"bond dissociation energy at 0 K": "RhF2Cl → RhF2 + Cl", "eV": {"ωB97M-V": 1.85, "PBE0-D3(BJ)": 2.09, "r²SCAN-D4": 2.56, "B2GP-PLYP-D3(BJ)": 1.98, "CCSD(T)": 1.98}, "agreement": "They agree on its sign, and span 0.71 eV (38% of ωB97M-V's).", "of_which_eV": {"zero-point": -0.04, "spin–orbit": -0.01}}, {"dissociative ionisation": "e⁻ + RhF2Cl → RhF2⁺ + Cl + 2 e⁻", "eV": {"ωB97M-V": 12.63, "PBE0-D3(BJ)": 12.78, "r²SCAN-D4": 13.06, "B2GP-PLYP-D3(BJ)": 12.74, "CCSD(T)": 12.8}, "agreement": "They agree on its sign, and span 0.43 eV (3% of ωB97M-V's).", "of_which_eV": {"zero-point": -0.02, "spin–orbit": -0.03}, "dissociation_energy_of_RhF2Cl⁺_into_these_in_ωB97M-V_eV": 1.58}, {"dissociative ionisation": "e⁻ + RhF2Cl → RhF2 + Cl⁺ + 2 e⁻", "eV": {"ωB97M-V": 14.84, "PBE0-D3(BJ)": 15.06, "r²SCAN-D4": 15.59, "B2GP-PLYP-D3(BJ)": 14.87, "CCSD(T)": 14.88}, "agreement": "They agree on its sign, and span 0.75 eV (5% of ωB97M-V's).", "of_which_eV": {"zero-point": -0.04, "spin–orbit": 0.01}, "dissociation_energy_of_RhF2Cl⁺_into_these_in_ωB97M-V_eV": 3.78}, {"dissociative attachment": "e⁻ + RhF2Cl → RhF2⁻ + Cl", "eV": {"ωB97M-V": -0.66, "PBE0-D3(BJ)": -0.33, "r²SCAN-D4": 0.0, "B2GP-PLYP-D3(BJ)": -0.66, "CCSD(T)": -0.69}, "agreement": "They leave its sign open, as one is within 0.05 eV of zero, and span 0.69 eV (105% of ωB97M-V's).", "of_which_eV": {"zero-point": -0.07, "spin–orbit": -0.04}, "dissociation_energy_of_RhF2Cl⁻_into_these_in_ωB97M-V_eV": 3.19}, {"dissociative attachment": "e⁻ + RhF2Cl → RhF2 + Cl⁻", "eV": {"ωB97M-V": -1.74, "PBE0-D3(BJ)": -1.43, "r²SCAN-D4": -1.01, "B2GP-PLYP-D3(BJ)": -1.53, "CCSD(T)": -1.54}, "agreement": "They agree on its sign, and span 0.73 eV (42% of ωB97M-V's).", "of_which_eV": {"zero-point": -0.04, "spin–orbit": 0.03}, "dissociation_energy_of_RhF2Cl⁻_into_these_in_ωB97M-V_eV": 2.12}, {"ion pair": "e⁻ + RhF2Cl → RhF2⁺ + Cl⁻ + e⁻", "eV": {"ωB97M-V": 9.05, "PBE0-D3(BJ)": 9.26, "r²SCAN-D4": 9.49, "B2GP-PLYP-D3(BJ)": 9.24, "CCSD(T)": 9.28}, "agreement": "They agree on its sign, and span 0.44 eV (5% of ωB97M-V's).", "of_which_eV": {"zero-point": -0.02, "spin–orbit": 0.01}}]}], "notes": ["In ωB97M-V the lowest dissociative ionisation here is e⁻ + RhF2Cl → RhF2⁺ + Cl + 2 e⁻, at 12.63 eV. It's the lowest in the other methods too.", "In ωB97M-V the lowest dissociative attachment here is e⁻ + RhF2Cl → RhF2 + Cl⁻, at -1.74 eV. It's the lowest in the other methods too."]}, "structures": [{"species": "RhF2Cl", "spin": "triplet", "⟨S²⟩_in_ωB97M-V": 2.01, "spins_relaxed": ["singlet", "triplet", "quintet"], "electronic_energies_of_other_low_spins_over_this_one_eV": {"singlet": {"ωB97M-V": 0.34, "PBE0-D3(BJ)": 0.33, "r²SCAN-D4": 0.33, "B2GP-PLYP-D3(BJ)": 0.38, "note": "This is a mixture of spins (⟨S²⟩ is 1.00 in ωB97M-V), so the pure singlet's gap may differ much. It's probably about twice as large."}}, "starts_relaxed": {"by the learned potential": 54, "by DFT": 16}, "in_ωB97X-D3(BJ)": {"parts": [{"part": "Rh", "count": 1, "Hirshfeld_charge_e": 0.65, "Hirshfeld_spin": 1.5}, {"part": "F", "count": 2, "distances_Å": {"Rh–F": 1.815}, "Hirshfeld_charge_e": -0.25, "Hirshfeld_spin": 0.2}, {"part": "Cl", "count": 1, "distances_Å": {"Rh–Cl": 2.182}, "Hirshfeld_charge_e": -0.15, "Hirshfeld_spin": 0.1}], "angles_degrees": {"Cl–Rh–F": [99], "F–Rh–F": [162]}, "zero_point_energy_eV": 0.143, "harmonic_wavenumbers_cm⁻¹": "130 182 210 408 660 708", "atoms_Å": "Rh 0.000 0.000 0.000; F 1.135 -1.376 0.334; F -1.503 1.013 -0.096; Cl 1.409 1.390 -0.918"}}, {"species": "RhF2Cl⁺", "spin": "quartet", "⟨S²⟩_in_ωB97M-V": 3.76, "spins_relaxed": ["doublet", "quartet", "sextet"], "electronic_energies_of_other_low_spins_over_this_one_eV": {"doublet": {"ωB97M-V": 0.28, "PBE0-D3(BJ)": 0.38, "r²SCAN-D4": 0.49, "B2GP-PLYP-D3(BJ)": 0.38, "note": "This is a mixture of spins (⟨S²⟩ is 1.76 in ωB97M-V), so the pure doublet's gap may differ much."}}, "starts_relaxed": {"by the learned potential": 44, "by DFT": 17}, "in_ωB97X-D3(BJ)": {"parts": [{"part": "Rh", "count": 1, "Hirshfeld_charge_e": 0.96, "Hirshfeld_spin": 1.77}, {"part": "F", "count": 2, "distances_Å": {"Rh–F": 1.778}, "Hirshfeld_charge_e": -0.12, "Hirshfeld_spin": 0.29}, {"part": "Cl", "count": 1, "distances_Å": {"Rh–Cl": 2.119}, "Hirshfeld_charge_e": 0.28, "Hirshfeld_spin": 0.65}], "angles_degrees": {"Cl–Rh–F": [99], "F–Rh–F": [162]}, "zero_point_energy_eV": 0.152, "harmonic_wavenumbers_cm⁻¹": "152 174 209 398 730 795", "atoms_Å": "Rh 0.000 0.000 0.000; F 1.055 -1.431 -0.011; F -1.071 1.312 0.541; Cl 0.068 0.471 -2.065"}}, {"species": "RhF2Cl⁻", "spin": "doublet", "⟨S²⟩_in_ωB97M-V": 0.76, "spins_relaxed": ["doublet", "quartet"], "electronic_energies_of_other_low_spins_over_this_one_eV": {"quartet": {"ωB97M-V": 0.14, "PBE0-D3(BJ)": 0.06, "r²SCAN-D4": 0.06, "B2GP-PLYP-D3(BJ)": 0.09}}, "starts_relaxed": {"by the learned potential": 38, "by DFT": 17}, "in_ωB97X-D3(BJ)": {"parts": [{"part": "Rh", "count": 1, "Hirshfeld_charge_e": 0.27, "Hirshfeld_spin": 0.88}, {"part": "F", "count": 2, "distances_Å": {"Rh–F": 1.921}, "Hirshfeld_charge_e": -0.42, "Hirshfeld_spin": 0.06}, {"part": "Cl", "count": 1, "distances_Å": {"Rh–Cl": 2.268}, "Hirshfeld_charge_e": -0.42, "Hirshfeld_spin": -0.01}], "angles_degrees": {"Cl–Rh–F": [95], "F–Rh–F": [170]}, "zero_point_energy_eV": 0.12, "harmonic_wavenumbers_cm⁻¹": "123 134 218 357 535 562", "atoms_Å": "Rh 0.000 0.000 0.000; F 1.593 -1.070 0.096; F -1.743 0.805 0.055; Cl 1.003 1.764 -1.013"}}], "notes_on_the_results": {"doubts": ["The quartet of RhF2Cl⁻ lies too close to its doublet to be sure of its spin.", "The methods disagree on the spin of RhFCl⁺: the quintet is lower in r²SCAN-D4, by up to 0.16 eV. The relaxed RhFCl⁺ is taken as the triplet in every method."]}, "run_times": ["search over shapes, conformers and spins, with the learned potential OrbMol-v2, 2 runs (3 to 4 atoms): 12 to 27 s each on 4 vCPUs (AMD EPYC).", "ωB97X-D3(BJ) relaxations of a neutral species, with its vibrations, and its single points in four functionals and with spin–orbit coupling, and its ions at that structure, its Hartree–Fock orbitals and its dipole in small fields, in PySCF, 5 runs (1 to 4 atoms): 14 to 1,016 s each on 4 vCPUs (AMD EPYC, Intel Xeon).", "CCSD(T) in a quadruple-zeta basis, in PySCF, 6 runs (4 atoms): 385 to 975 s each on 16 vCPUs (AMD EPYC, Intel Xeon).", "search over the ions' shapes, conformers and spins, with the learned potential OrbMol-v2, 3 runs (3 to 4 atoms): 22 to 31 s each on 4 vCPUs (AMD EPYC, Intel Xeon).", "ωB97X-D3(BJ) relaxations of a cation, with its vibrations, and its single points in four functionals and with spin–orbit coupling, in PySCF, 5 runs (1 to 4 atoms): 10 to 1,036 s each on 4 vCPUs (AMD EPYC).", "ωB97X-D3(BJ) relaxations of an anion, with its vibrations, and its single points in four functionals and with spin–orbit coupling, in PySCF, 5 runs (1 to 4 atoms): 13 to 1,210 s each on 4 vCPUs (AMD EPYC).", "CCSD(T) in a quadruple-zeta basis, in PySCF, 12 runs (3 atoms): 128 to 434 s each on 8 vCPUs (AMD EPYC, Intel Xeon).", "CCSD(T) in a quadruple-zeta basis, in PySCF, 6 runs (1 atoms): 6 to 10 s each on 4 vCPUs (AMD EPYC)."]}